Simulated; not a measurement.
{"formula": "Fe2(HPO3)F2", "space_group": "Pnma", "property": "electric field gradients and quadrupole couplings", "method": {"name": "r²SCAN+U (U = 2.5 eV on Fe)", "program": "dft", "known_error": "In our tests on 74 crystals, none a known magnet or with a U, 83 quadrupole couplings lay typically 10% from the measured ones, but small ones can be far off, and in four salts with nearly degenerate d orbitals Fe's Mössbauer splittings were mostly 1.6 to 3 times too large."}, "notes": ["The gradients are for atoms at rest. Vzz is the tensor's principal value of largest size. A coupling is the size of eQVzz/h, for the isotope's tabulated quadrupole moment Q (Stone, IAEA, INDC(NDS)-0833, 2021). A site's number counts its element's sites in the structure's order.", "The gradients are those of the magnetic state, whose order, uneven filling of the orbitals or slight distortion can give a site a gradient or an asymmetry that the structure's symmetry forbids. Where it makes a site's atoms differ, the largest is given. An NQR line leaves out the hyperfine field of that order, which would split it.", "Our tests had no ²H. Where water or a CH₃, NH₃ or NH₄ group turns, a measured coupling is an average, and can be far smaller.", "The remaining notes are on the crystal's structure and ground state.", "In our tests on oxides, the gap in r²SCAN with a U missed measured ones by 0.5 eV on average, and was about as often too wide as too narrow.", "r²SCAN+U can choose the wrong magnetic order, or give one to a crystal that really has none."], "caution": "The crystal's structure or ground state is in some doubt; see the notes after the results.", "values": {"sites": {"Fe": {"Vzz_1e21_V_per_m2": 20.0, "asymmetry": 0.28}, "H": {"Vzz_1e21_V_per_m2": 1.76, "asymmetry": 0.01, "isotope": "2H", "quadrupole_coupling_size_MHz": 0.122, "highest_NQR_line_MHz": 0.092}, "P": {"Vzz_1e21_V_per_m2": -2.88, "asymmetry": 0.12}, "O1": {"Vzz_1e21_V_per_m2": 7.65, "asymmetry": 0.64, "Vzz_axis": "towards a neighbouring P", "isotope": "17O", "quadrupole_coupling_size_MHz": 4.73, "highest_NQR_line_MHz": 1.33}, "O2": {"Vzz_1e21_V_per_m2": 7.77, "asymmetry": 0.59, "Vzz_axis": "towards a neighbouring P", "isotope": "17O", "quadrupole_coupling_size_MHz": 4.81, "highest_NQR_line_MHz": 1.36}, "F": {"Vzz_1e21_V_per_m2": -6.34, "asymmetry": 0.46}}}, "structure": {"cell": {"a": 7.347, "b": 10.058, "c": 5.496}, "sites": [["Fe", "8d", 0.0979, 0.0617, 0.2476], ["H", "4c", 0.2579, 0.25, 0.8149], ["P", "4c", 0.3366, 0.25, 0.5847], ["O", "4c", 0.1821, 0.25, 0.3935], ["O", "8d", 0.0469, 0.6243, 0.0641], ["F", "8d", 0.1524, 0.5465, 0.5817]], "relaxed_in": "r²SCAN+U (U = 2.5 eV on Fe)", "starting_structure": "a calculated one from the Materials Project"}, "ground_state": {"method": "r²SCAN+U", "program": "dft", "energy_above_hull_meV_per_atom": 0, "magnetic_order": "antiferromagnetic"}, "notes_on_the_results": {"notes": ["By Löwdin's projections, O1's p orbital along the axis of Vzz holds 1.58 electrons, and the two across it 1.80 each on average; O2's p orbital along the axis of Vzz holds 1.59 electrons, and the two across it 1.80 each on average. These counts move charge from anions to cations, so they compare only between sites with like neighbours, and to about 0.03 electron. In our tests such counts followed large changes of a gradient, but not always those of about 10%.", "The remaining notes are on the crystal's structure and ground state.", "The electrons with a U may settle in several states, and this is the lowest that a search found in this cell."]}, "run_times": {"this_property": ["r²SCAN+U single point with electric field gradients (36 atoms, 96 k-points, spin-polarised): 73 s on 16 vCPUs (AMD EPYC).", "r²SCAN+U single point (36 atoms, 96 k-points, spin-polarised): 93 s on 16 vCPUs (AMD EPYC).", "Together these used 44 vCPU-minutes."]}}